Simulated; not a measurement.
{"formula": "K2LiVO4", "space_group": "C2/m", "property": "Seebeck coefficient against doping and temperature", "of": {"carriers": "holes"}, "method": {"name": "Boltzmann equation at a constant relaxation time, on r²SCAN's bands with spin–orbit coupling", "program": "The DFT code and BoltzTraP2 26.3.1", "known_error": "In our only tests with gaps over 1 eV in r²SCAN, on three oxides and TiCoSb, whose gaps reach 2.2 eV, it fell short of all 14 measured coefficients, typically by a third."}, "notes": ["BoltzTraP2 interpolated the bands from 48 k-points that symmetry leaves distinct, and misses further points near the edges by about 2 meV.", "Each mass is that of one parabolic band with as many holes and the same conductivity or Seebeck coefficient.", "The values without an axis are for grains of all orientations side by side. In so low a symmetry the axes are the conductivity's principal ones, which are found anew at each doping and temperature.", "While one sign of carrier conducts, the coefficient depends on how the relaxation time changes with energy, and not on its length. The second set of values has scattering in proportion to the density of states, which in doped crystals missed measurements by more, nearly always falling short, and sometimes had the wrong sign.", "Doping only moves the Fermi level in the static crystal's bands, which is crude at 10²¹ per cm³. Phonon drag and polarons are left out, and whether the crystal can be so doped or so heated isn't calculated.", "The remaining notes are on the crystal's structure and ground state.", "In a chromate or an alkali metal's vanadate, the gap in r²SCAN can be too wide, as four were by 15 to 23% in our tests."], "caution": "Some of these results are doubtful; see the notes after them.", "structure": {"cell": {"a": 8.368, "b": 7.68, "c": 7.479, "beta": 90.34}, "sites": [["K", "4g", 0, 0.2154, 0], ["K", "4i", 0.299, 0, 0.3245], ["Li", "4h", 0, 0.1765, 0.5], ["V", "4i", 0.2875, 0, 0.7444], ["O", "4i", 0.0975, 0, 0.6567], ["O", "4i", 0.279, 0, 0.9728], ["O", "8j", 0.1123, 0.3193, 0.3282]], "relaxed_in": "r²SCAN", "starting_structure": "a measured one from the Crystallography Open Database"}, "values": {"net_doping_per_cm3": [1e+18, 1e+19, 1e+20, 1e+21], "seebeck_coefficient_microvolt_per_K": {"300 K": [758, 559, 362, 173], "600 K": [858, 660, 462, 269], "900 K": [902, 703, 505, 308]}, "seebeck_coefficient_with_scattering_by_density_of_states_microvolt_per_K": {"300 K": [694, 496, 300, 117], "600 K": [810, 611, 414, 224], "900 K": [869, 671, 473, 278]}, "seebeck_coefficient_by_axis_microvolt_per_K": {"best conducting": {"300 K": [748, 550, 352, 156], "600 K": [813, 615, 416, 220], "900 K": [873, 674, 477, 287]}, "second": {"300 K": [773, 575, 379, 201], "600 K": [906, 708, 510, 317], "900 K": [935, 737, 538, 340]}, "third": {"300 K": [777, 579, 382, 203], "600 K": [903, 705, 507, 311], "900 K": [907, 709, 510, 302]}}, "conductivity_over_relaxation_time_1e18_per_ohm_m_s": {"300 K": [0.0023, 0.023, 0.22, 1.9], "600 K": [0.0014, 0.014, 0.14, 1.3], "900 K": [0.0012, 0.012, 0.12, 1.1]}, "conductivity_over_relaxation_time_by_axis_1e18_per_ohm_m_s": {"best conducting": {"300 K": [0.0044, 0.043, 0.43, 3.6], "600 K": [0.0022, 0.022, 0.21, 1.9], "900 K": [0.0015, 0.015, 0.15, 1.4]}, "second": {"300 K": [0.0013, 0.013, 0.13, 1.1], "600 K": [0.0011, 0.011, 0.11, 1.1], "900 K": [0.0011, 0.011, 0.11, 1.1]}, "third": {"300 K": [0.0012, 0.012, 0.11, 1.0], "600 K": [0.00099, 0.0099, 0.099, 0.97], "900 K": [0.00094, 0.0094, 0.093, 0.91]}}, "fermi_level_below_the_valence_band_top_eV": {"300 K": [-0.17, -0.11, -0.05, 0.01], "600 K": [-0.41, -0.29, -0.17, -0.05], "900 K": [-0.66, -0.48, -0.3, -0.12]}, "conductivity_mass_in_electron_masses": {"300 K": [12, 12, 13, 15], "600 K": [20, 20, 20, 21], "900 K": [24, 24, 24, 25]}, "seebeck_mass_in_electron_masses": {"300 K": [7.7, 7.7, 7.7, 7.6], "600 K": [8.4, 8.4, 8.4, 8.5], "900 K": [7.9, 7.9, 7.9, 7.8]}, "highest_power_factor_over_relaxation_time_1e10_W_per_m_K2_s": {"300 K": 5.7, "600 K": 9.6, "900 K": 11}, "doping_at_that_power_factor_per_cm3": {"300 K": 9e+20, "600 K": 1e+21, "900 K": 1e+21}, "seebeck_coefficient_at_that_power_factor_microvolt_per_K": {"300 K": 182, "600 K": 269, "900 K": 308}, "gap_of_these_bands_eV": 4.39}, "ground_state": {"method": "r²SCAN", "program": "dft", "energy_above_hull_meV_per_atom": 0, "magnetic_order": "none"}, "notes_on_the_results": {"notes": ["The holes are so heavy that they may hop rather than move in bands, which the calculation assumes.", "The bands have a gap of 4.39 eV, against a gap of 4.39 eV without spin–orbit coupling.", "Within 0.3 eV of their top, the valence bands have maxima at Γ (one valley), at Γ (one valley, 0.06 eV lower), at Γ (one valley, 0.13 eV lower), at Γ (one valley, 0.19 eV lower) and further off at other points. Valleys with a barrier of under 15 meV between them count as one.", "The highest power factor is sought among the dopings of 10¹⁷ to 10²¹ per cm³ that give the coefficient the carriers' own sign, and leave the Fermi level within 0.5 eV of the gap. At 600 and 900 K it is still rising at one of those limits."]}, "run_times": {"this_property": ["r²SCAN+SOC single point with band energies, 2 runs (16 atoms, 36 k-points): 11 s (bands at 40 k-points) and 13 s (bands at 48 k-points) on 16 vCPUs (AMD EPYC).", "BoltzTraP2, band interpolation and Boltzmann transport (16 atoms, 15 bands, 48 irreducible k-points): 8 s on 4 vCPUs (AMD EPYC).", "BoltzTraP2, band interpolation and search for valleys (16 atoms, 15 bands, 48 irreducible k-points): 3 s on 4 vCPUs (AMD EPYC).", "Together these used 7.1 vCPU-minutes."]}}